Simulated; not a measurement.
{"guest": "I", "face": "IrSi(011)", "about": "I in place of Ir, from the face inwards. That bears on whether it gathers at the face of a growing film of IrSi, or is buried in it. The face was cut from the crystal with a = 5.56, b = 3.29, c = 6.27 Å, with Si outermost.", "method": "Plane-wave PAW DFT in VASP 6.6.1, with its usual datasets at 450 eV. rev-vdW-DF2 made the structures, from the proposals of the learned potential PET-MAD. RPBE, BEEF-vdW and r²SCAN+rVV10 are single points on those, with all lengths scaled to each one's own lattice. The face is an ideal one, in a small cell with no other defect, and energies are electronic unless they say otherwise. The slab is Ir32Si32, 10.3 Å thick with its lowest 20 atoms held, in a cell of 0.79 nm² by 24.1 Å. Its k-mesh is 3×3 for structures and 4×4 shifted for energies, which are extrapolated from a Gaussian smearing of 0.2 eV, and have a dipole correction. The slab's runs have no spin, and each state was tested for a magnet from one start in rev-vdW-DF2. Against rev-vdW-DF2's, lengths are +0.6% in RPBE, +0.3% in BEEF-vdW, -0.5% in r²SCAN+rVV10. The guest is counted from HI less ½ H2, in the gas, and the atom that it replaces from solid Ir, which needn't be in equilibrium with this compound.", "search": "One Ir atom was replaced in each of 3 of its planes. At each site, PET-MAD relaxed 32 starts up to 1.5 Å off the site, and DFT the lowest one or two that stayed within 2.4 Å of it and left the other atoms on theirs. Any structure in which whole planes of the film had slid was set aside, even if lower, since these values are for the unfaulted film. The guest may be lower between the atoms, on top of the face, or where a neighbour has filled the site, none of which is sought here, and nor is any barrier.", "known_errors": ["Our check against measurements, mostly quoted ones, had only lone atoms in pure metals, with no halogen and only two on a lattice site. It added the interstitials' zero-point energies. For the deepest H's energy against the enthalpy of solution in the bulk, in 14 cases (H), rev-vdW-DF2 was off by a mean 0.11 eV (24% of their mean size), and by 21% in the changes between them, which met our mark. The first figure is 42% in RPBE, 52% in BEEF-vdW and 23% in r²SCAN+rVV10. For the face's state against the deepest, beside the enthalpy of segregation, in 15 cases (C, S, Si and H), rev-vdW-DF2 was off by a mean 0.29 eV (23% of their mean size), and by 56% in the changes between them, which missed our mark. The first figure is 25% in RPBE, 25% in BEEF-vdW and 30% in r²SCAN+rVV10. Those on a lattice site were off by 0.70 eV (50%) and 0.75 eV (79%), against measurements that we had marked beforehand as weak.", "In random samples, the differences between a case's states and tops moved by a mean 0.01 eV (1% of their mean size) and at most 0.10 eV, in 174 cases, with two more k-points each way in rev-vdW-DF2. Lone atoms' formation energies then moved by a mean 0.01 eV (1% of their mean size) and at most 0.14 eV, in 171 cases. The Bader charges' grid wasn't tested.", "Our DFT code, a second code with its own datasets, differed on the energies between states and tops by a mean 0.02 eV (1% of their mean size) and at most 0.14 eV, in 122 cases, and in r²SCAN+rVV10 by a mean 0.02 eV (1% of their mean size) and at most 0.15 eV, in 122 cases. It didn't repeat the formation energies.", "On lattice sites, a larger slab moved those differences in rev-vdW-DF2 by a mean 0.11 eV (13% of their mean size) and at most 0.53 eV, in 18 cases, and the formation energies by a mean 0.09 eV (5% of their mean size) and at most 0.59 eV, in 20 cases.", "Between the atoms, a larger slab moved those differences in rev-vdW-DF2 by a mean 0.08 eV (4% of their mean size) and at most 0.37 eV, in 9 cases, and the formation energies by a mean 0.05 eV (4% of their mean size) and at most 0.20 eV, in 9 cases.", "With three times the starts, on the same potential, 1 of 119 states and 1 of 15 tops were new or over 0.05 eV lower."], "sites": [{"site_under_the_outermost_atoms_Å": 0.6, "outcome": "No minimum was found with the guest on that site. DFT's starts ended 2 with the guest over 2.4 Å from the site."}, {"site_under_the_outermost_atoms_Å": 0.8, "outcome": "No minimum was found with the guest on that site. DFT's starts ended 2 with the guest over 2.4 Å from the site."}, {"site_under_the_outermost_atoms_Å": 3.5, "the_guest_lies": "in the site", "formation_energy_eV": {"rev-vdW-DF2": 4.29, "RPBE": 4.99, "BEEF-vdW": 4.77, "r²SCAN+rVV10": 4.99, "range": "0.70 eV, 15% of their mean size", "signs": "agree"}, "in_rev-vdW-DF2": {"move_off_the_site_Å": 0.43, "height_over_the_clean_face's_outermost_atoms_Å": -3.43, "nearest_neighbours_Å": {"Si": [2.58, 2.69, 2.75, 2.86, 2.9, 2.94], "Ir": [2.79, 2.86, 3.09, 3.14]}, "bader_charge_e": -0.1, "largest_move_of_a_film_atom_Å": 0.69, "it_and_its_neighbours_Å": "I 0.00 0.00 -3.43; Si 0.70 0.57 -5.84; Si 2.34 -0.61 -2.26; Si -0.11 2.48 -2.25; Ir 2.04 1.90 -3.36; Ir -1.38 -2.50 -3.56; Si 0.91 -2.46 -4.57; Si -2.62 -0.59 -4.52; Si -1.03 -1.64 -1.21; Ir -2.54 1.76 -3.54; Ir -1.06 0.79 -0.57"}}], "doubts": ["Some of these results are doubtful; see the notes after them."], "notes_on_the_results": {"doubts": ["The state at 3.5 Å has a whole plane of the film shifted sideways by 0.4 Å, so its energy may depend on the slab's size.", "The state at 3.5 Å isn't the lowest that was found. A structure with one of the film's atoms moved by over 1.5 Å lies 0.61 eV lower, in rev-vdW-DF2 on the structures' mesh, and such structures weren't sought for themselves."]}, "run_times": ["rev-vdW-DF2 single points on a crystal at several volumes in VASP, 2 runs (1 to 8 atoms): 359 to 931 s each on 16 vCPUs (AMD EPYC).", "RPBE single points on a crystal at several volumes in VASP, 2 runs (1 to 8 atoms): 35 to 225 s each on 16 vCPUs (AMD EPYC).", "BEEF-vdW single points on a crystal at several volumes in VASP, 2 runs (1 to 8 atoms): 226 to 875 s each on 16 vCPUs (AMD EPYC, Intel Xeon).", "r²SCAN+rVV10 single points on a crystal at several volumes in VASP, 2 runs (1 to 8 atoms): 80 to 589 s each on 16 vCPUs (AMD EPYC).", "a search with the learned potential PET-MAD, 4 runs (64 atoms): 47 to 78 s each on 16 vCPUs (AMD EPYC, Intel Xeon).", "rev-vdW-DF2 relaxation of a slab in VASP, with the learned potential PET-MAD choosing the steps, 8 runs (64 atoms): 758 to 2,388 s each on 16 vCPUs (AMD EPYC, Intel Xeon).", "rev-vdW-DF2 single point on a slab in VASP, with Bader's charges by critic2, 2 runs (64 atoms): 558 to 665 s each on 16 vCPUs (AMD EPYC).", "RPBE, BEEF-vdW and r²SCAN+rVV10 single points on a slab in VASP, 2 runs (64 atoms): 1,729 to 2,617 s each on 16 vCPUs (AMD EPYC, Intel Xeon).", "rev-vdW-DF2 test for spin in VASP, 2 runs (64 atoms): 1,045 to 1,241 s each on 16 vCPUs (AMD EPYC, Intel Xeon).", "rev-vdW-DF2 relaxation of a molecule, and its single points in four functionals, in VASP, 2 runs (2 atoms): 132 to 291 s each on 16 vCPUs (AMD EPYC, Intel Xeon)."]}